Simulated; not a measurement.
{"formula": "VCu5Zn4", "space_group": "P4/mmm", "property": "magnetocrystalline anisotropy and orbital moments", "method": {"name": "r²SCAN with spin–orbit coupling, in the projected form, by second variation, summed by tetrahedra", "program": "dft", "known_error": "On 20 ferromagnetic metals in our tests, given their measured structures and orders, it had the measured easy direction for 16 and the anisotropy constant within a factor of two for 10, but another order can reverse its sign. r²SCAN has no unique form for spins that can tilt. On 60 random magnets with small cells, in the DFT code but with smearing, older PAW data and coarser k-meshes, the spin–orbit part in its multicollinear form, which we trust less, differed from the projected form's by a median of 21%, and had the other sign for 6. In the projected form, second variation came within 10% of self-consistent runs for 56 of the 58 of those that had both."}, "notes": ["In the calculated order, spins are opposed in all of the V–V pairs at 2.76 Å and in none at 3.91 Å. The real crystal's pattern can be another.", "The anisotropy is for 0 K, and includes the dipolar energy. We haven't tested the orbital moments against measurements.", "The remaining notes are on the crystal's structure and ground state.", "r²SCAN can give a metal moments that are too large, or that the real one lacks, and can choose the wrong order."], "structure": {"cell": {"a": 2.762, "c": 16.461}, "sites": [["V", "1a", 0, 0, 0], ["Cu", "1d", 0.5, 0.5, 0.5], ["Cu", "2h", 0.5, 0.5, 0.1066], ["Cu", "2h", 0.5, 0.5, 0.3032], ["Zn", "2g", 0, 0, 0.2037], ["Zn", "2g", 0, 0, 0.4019]], "relaxed_in": "r²SCAN", "starting_structure": "a calculated one from the Alexandria database"}, "values": {"anisotropy_constant_MJ_per_m3": -0.0098, "anisotropy_energy_meV_per_magnetic_atom": -0.0077, "easy_plane_at_right_angles_to": "c", "direction_is_clear_of_the_k_point_error": true, "orbital_moments_μB": {"spins along c": {"V": -0.013}, "spins along a": {"V": -0.016}}}, "ground_state": {"method": "r²SCAN", "program": "dft", "energy_above_hull_meV_per_atom": null, "magnetic_order": "antiferromagnetic"}, "notes_on_the_results": {"notes": ["Spin–orbit coupling is added to the collinear state by second variation. In r²SCAN the spin moments within atomic spheres are V ±1.70 μB.", "The spins lie in the plane at right angles to c. Along c they cost 0.0077 meV per magnetic atom more, so K = −0.0098 MJ/m³, to within about 0.0020 from the k-points and how they are summed.", "In meV per magnetic atom, the energy along a less that along c is made of −0.0255 from spin–orbit coupling in second variation with smearing, −0.0019 from removing the smearing and +0.0197 from the dipolar fields between the atoms (without a sample's shape). Half the change in each element's spin–orbit energy is V −0.0155, Cu −0.0130, Zn +0.0032. That splits what two elements cause together equally between them, and would add up to the first part if second order were exact.", "Orbital moments are means over a site's atoms, projected on orthogonalised (Löwdin) atomic orbitals, in second variation, and positive where parallel to the atom's spin.", "The dipolar part is summed over the spin density of the run without spin–orbit coupling. It leaves out each atom's field on itself, taking an atom to be all the points that lie nearest to it. With touching spheres as the atoms, it would be +0.0208 meV per magnetic atom, in place of +0.0197.", "In its projected form, r²SCAN sees the spin density only along the direction that is being tested, so a tilt of the spins away from that direction has no exchange field.", "The finest k-mesh has 1,600 points. The directions' energies are summed on it by tetrahedra, which have no smearing but converge more slowly with the k-mesh. The density, the spin and orbital moments and the elements' shares have a Gaussian smearing of 0.1 eV. The PAW data and the cutoff, of 495 eV, are the defaults of the DFT code.", "The remaining notes are on the crystal's structure and ground state.", "The energy above the hull isn't given."]}, "run_times": {"this_property": ["r²SCAN single point (20 atoms, 200 k-points, spin-polarised): 53 s on 8 vCPUs (Intel Xeon).", "NumPy and SciPy, dipolar sum over the spin density: 15 s on 8 vCPUs (Intel Xeon).", "r²SCAN single point with force-theorem magnetic anisotropy, continued from the converged state (20 atoms, 200 k-points, 1,600-point k-mesh for the non-self-consistent bands, spin-polarised): 9.6 min on 8 vCPUs (Intel Xeon).", "Together these used 85 vCPU-minutes."]}}